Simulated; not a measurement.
{"formula": "CuAlSeS", "space_group": "Cc", "property": "second-order optical susceptibility", "method": {"name": "r²SCAN perturbation theory to third order, for the electrons at low frequency with the ions held", "program": "The DFT code for the response for the crystal's structure, with our own scripts for the figures over directions", "known_error": "In our tests on 17 crystals with gaps over 1.5 eV in r²SCAN, a main entry was typically 15% from the one measured with infrared light and at worst 3 times it, in NaNO₂, and small entries were far rougher."}, "notes": ["The response has local fields but no excitons, and keeps r²SCAN's own gap, which is about 1.9 eV on its k-mesh, though a mesh can miss the band edges.", "d is half of χ⁽²⁾, in Voigt's notation with x along a, y along b and z normal to both. Symmetry, and Kleinman's at low frequency, gives the entries that aren't listed, and all change sign in the inverted crystal.", "A powder's d is Kurtz and Perry's root mean square over orientations, which ignores phase matching. The largest d is a size, without its sign.", "Copper's filled 3d levels lie too high in r²SCAN, which often makes the gap far too narrow, so the electrons' response may be several times too large.", "The remaining notes are on the crystal's structure and ground state.", "r²SCAN puts Cu's and Ag's filled d levels too high, so such a compound's gap is typically 0.6 to 1.1 eV too narrow, and can close."], "structure": {"cell": {"a": 7.699, "b": 7.698, "c": 6.584, "beta": 125.29}, "sites": [["Cu", "4a", 0, 0.1403, 0], ["Al", "4a", 0.0209, 0.3812, 0.5003], ["Se", "4a", 0.1401, 0.1245, 0.7501], ["S", "4a", 0.1361, 0.3801, 0.2506]], "relaxed_in": "r²SCAN", "starting_structure": "a calculated one from the Open Quantum Materials Database"}, "values": {"powder_d_pm_per_V": 4.2, "largest_d_with_pump_and_harmonic_polarised_alike_pm_per_V": 6.94, "light_polarised_for_that_d": "at θ = 45° from z and φ = 180° from x", "d_pm_per_V": {"d13": -3.96, "d12": -3.19, "d32": -2.43, "d31": 2.33, "d11": -1.09, "d33": -0.31}, "refractive_indices_for_light_polarised": {"at θ = 32° from z and φ = 180° from x": 2.524, "along b": 2.554, "at θ = 58° from z and φ = 0° from x": 2.565}, "miller_ratio_pm_per_V": 0.025}, "ground_state": {"method": "r²SCAN", "program": "dft", "energy_above_hull_meV_per_atom": 5, "magnetic_order": "none"}, "notes_on_the_results": {"notes": ["Miller's ratio is the powder's d over the cube of the mean linear susceptibility. The run bounds its own numerical error at 0.03 pm/V in an entry of d, which leaves out the errors of the cutoff and the PAW data.", "The structure was relaxed with older ones."]}, "run_times": {"this_property": ["r²SCAN DFPT Raman tensors and χ⁽²⁾ with their ground state (8 atoms, 100 k-points, further k-points of its own for the field's response): 9.9 min on 16 vCPUs (Intel Xeon)."]}}